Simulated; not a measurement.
{"formula": "BaMo(BO3)2", "space_group": "P-1", "property": "electric field gradients and quadrupole couplings", "method": {"name": "r²SCAN+U (U = 2.7 eV on Mo)", "program": "dft", "known_error": "In our tests on 74 crystals, none a known magnet or with a U, 83 quadrupole couplings lay typically 10% from the measured ones, but small ones can be far off, and in four salts with nearly degenerate d orbitals Fe's Mössbauer splittings were mostly 1.6 to 3 times too large."}, "notes": ["The gradients are for atoms at rest. Vzz is the tensor's principal value of largest size. A coupling is the size of eQVzz/h, for the isotope's tabulated quadrupole moment Q (Stone, IAEA, INDC(NDS)-0833, 2021). A site's number counts its element's sites in the structure's order.", "The gradients are those of the magnetic state, whose order, uneven filling of the orbitals or slight distortion can give a site a gradient or an asymmetry that the structure's symmetry forbids. Where it makes a site's atoms differ, the largest is given. An NQR line leaves out the hyperfine field of that order, which would split it.", "The remaining notes are on the crystal's structure and ground state.", "The gap in r²SCAN+U may be too narrow, but a U on Mo or W can also open a gap in a crystal that is really a metal.", "r²SCAN+U can choose the wrong magnetic order, or give one to a crystal that really has none.", "With a U, an order of the d orbitals can distort a crystal far more than it really does."], "caution": "Some of these results are doubtful; see the notes after them.", "structure": {"cell": {"a": 5.026, "b": 5.113, "c": 6.322, "alpha": 91.62, "beta": 111.6, "gamma": 119.34}, "sites": [["Ba", "1a", 0, 0, 0], ["Mo", "1g", 0, 0.5, 0.5], ["B", "2i", 0.462, 0.2264, 0.6999], ["O", "2i", 0.2284, 0.5505, 0.2912], ["O", "2i", 0.2457, 0.3155, 0.7012], ["O", "2i", 0.3977, 0.9395, 0.7209]], "relaxed_in": "r²SCAN+U (U = 2.7 eV on Mo)", "starting_structure": "a calculated one from the Alexandria database"}, "values": {"sites": {"Ba": {"Vzz_1e21_V_per_m2": 2.99, "asymmetry": 0.85, "isotope": "137Ba", "quadrupole_coupling_size_MHz": 17.1, "highest_NQR_line_MHz": 9.52}, "Mo": {"Vzz_1e21_V_per_m2": -12.1, "asymmetry": 0.44, "isotope": "95Mo", "quadrupole_coupling_size_MHz": 6.44, "highest_NQR_line_MHz": 1.87}, "B": {"Vzz_1e21_V_per_m2": 2.69, "asymmetry": 0.14, "Vzz_axis": "at 87° to its shortest bond (to O)", "isotope": "11B", "quadrupole_coupling_size_MHz": 2.64, "highest_NQR_line_MHz": 1.32}, "O1": {"Vzz_1e21_V_per_m2": 5.99, "asymmetry": 0.68, "isotope": "17O", "quadrupole_coupling_size_MHz": 3.71, "highest_NQR_line_MHz": 1.03}, "O2": {"Vzz_1e21_V_per_m2": 6.76, "asymmetry": 0.99, "isotope": "17O", "quadrupole_coupling_size_MHz": 4.18, "highest_NQR_line_MHz": 1.11}, "O3": {"Vzz_1e21_V_per_m2": -6.95, "asymmetry": 0.94, "isotope": "17O", "quadrupole_coupling_size_MHz": 4.3, "highest_NQR_line_MHz": 1.15}}}, "ground_state": {"method": "r²SCAN+U", "program": "dft", "energy_above_hull_meV_per_atom": 29, "magnetic_order": "antiferromagnetic"}, "notes_on_the_results": {"notes": ["By Löwdin's projections, B's p orbital along the axis of Vzz holds 0.53 electrons, and the two across it 0.64 each on average. These counts move charge from anions to cations, so they compare only between sites with like neighbours, and to about 0.03 electron. In our tests an imbalance of under 0.2 electron followed the gradient poorly.", "Where the asymmetry is near 1, Vzz's sign and axis say little.", "The remaining notes are on the crystal's structure and ground state.", "The crystal's relaxation began in space group R-3 with 10 atoms in the primitive cell, and didn't keep that symmetry.", "The electrons with a U may settle in several states, and this is the lowest that a search found in this cell."]}, "run_times": {"this_property": ["r²SCAN+U single point with electric field gradients (20 atoms, 144 k-points, spin-polarised): 19 s on 16 vCPUs (AMD EPYC).", "r²SCAN+U single point (20 atoms, 144 k-points, spin-polarised): 33 s on 16 vCPUs (AMD EPYC).", "Together these used 14 vCPU-minutes."]}}